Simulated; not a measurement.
{"material": "amorphous Ge₀.₉Ga₀.₁O₁.₉₅ on 4H-SiC", "family": "amorphous insulators on GaN and silicon carbide", "design": {"channel": "4H-SiC", "host": "Ge", "guest": "Ga", "share": 0.1, "nitrogen": 0}, "what": "one cell of amorphous Ge₀.₉Ga₀.₁O₁.₉₅", "formula": "Ga4Ge35O76", "method": "Quenched from the melt with the learned potential PET-MAD, which also gave the vibrations, and relaxed with its cell in r²SCAN (our DFT code). The gap with vibrations is from one snapshot, so its difference from the gap at rest is noisy. A gap is at Γ. It passes over one filled level for every 20 anions, and up to as many empty ones that are spread over fewer than ten atoms. The optical permittivity is from r²SCAN in VASP.", "check_against_measurements": {"summary": "Barriers for holes were compared with 18 photoemission values from three groups, mostly of simple oxides on GaN. A change of insulator within one group's values was 0.63 eV off, against 1.03 eV for predicting no change, but among the metal oxides alone it was hardly better than predicting no change. Barriers for electrons failed the same check (1.6 eV off, no better than no change), and oxynitrides, the interface's own dipole and the other properties are unchecked.", "properties": {"barrier for holes": {"bar": "missed, with an error in a change of 0.63 eV, where 0.5 was allowed and predicting no change gives 1.03", "least_change_taken_as_resolved": "0.65 eV"}}, "failed": {"barrier for electrons": "an error in a change of 1.63 eV, against a bar of 0.50 and 1.60 for predicting no change"}}, "known_limit": "Against 12 measured cases on GaN and SiC, ten of this method's conduction edges were within about 0.8 eV, as often high as low. MgO's was about 3 eV too low, and that of an oxide of Al and Ti 1.5 eV too high. So a change in the barrier for electrons between insulators was no better than predicting none.", "caveats": ["By our own rule, a cell is partly crystallised if its cations' strongest Bragg peak is over half a perfect crystal's. Glassy ones have 0.15 to 0.4 of it, and some lie between.", "The hybrid's gaps of these glasses can miss those of real films by about 2 eV either way. Silica's is 9.9 eV against a measured 8.9 (Afanas'ev and Stesmans, 2000), and MgO's barriers on GaN are 2.3 eV for holes and 0.1 for electrons, against a measured 1.2 and 2.8 (Supardan and colleagues, 2019)."], "quench_ps": 15.0, "partly_crystallised": false, "density_g_cm3": 3.668, "optical_permittivity_zz": 2.596, "gap_ev": {"r2scan": 3.667, "hse06": 4.871, "dielectric_dependent_pbe0": 7.073, "dielectric_dependent_pbe0_with_vibrations": 6.547}, "cations": {"Ga": {"anions_around": 4.0, "median_bond_angstrom": 1.815}, "Ge": {"anions_around": 4.029, "median_bond_angstrom": 1.749}}, "largest_force_left_ev_angstrom": 0.024, "structure_from_learned_potential": {"lattice_angstrom": [[12.23, 0.0, 0.0], [0.0, 12.23, 0.0], [0.0, 0.0, 12.23]], "sites_fractional": [["O", 0.932, 0.9264, 0.4371], ["Ga", 0.45, 0.6941, 0.9281], ["O", 0.233, 0.7551, 0.0902], ["O", 0.6968, 0.297, 0.6927], ["Ge", 0.8765, 0.8015, 0.6875], ["O", 0.9771, 0.7224, 0.4707], ["Ge", 0.8554, 0.3254, 0.1602], ["O", 0.9827, 0.5275, 0.3426], ["Ge", 0.7776, 0.2612, 0.58], ["O", 0.0437, 0.5111, 0.63], ["O", 0.442, 0.6257, 0.6775], ["Ge", 0.6388, 0.2476, 0.0258], ["O", 0.1748, 0.9663, 0.0221], ["Ge", 0.8554, 0.7986, 0.4383], ["O", 0.7547, 0.8566, 0.3494], ["O", 0.0289, 0.1308, 0.7843], ["Ge", 0.6191, 0.0673, 0.581], ["Ge", 0.2618, 0.2833, 0.3316], ["O", 0.3223, 0.2706, 0.4722], ["Ge", 0.2877, 0.9308, 0.5342], ["O", 0.3391, 0.9702, 0.4062], ["O", 0.3122, 0.1516, 0.9904], ["O", 0.6138, 0.4942, 0.7847], ["O", 0.0512, 0.0848, 0.5506], ["O", 0.3494, 0.0053, 0.174], ["Ge", 0.0276, 0.9385, 0.5392], ["O", 0.6048, 0.3787, 0.9813], ["O", 0.5881, 0.7157, 0.8314], ["Ge", 0.0419, 0.9166, 0.0453], ["O", 0.1568, 0.1598, 0.1486], ["O", 0.7853, 0.647, 0.4028], ["Ge", 0.2387, 0.484, 0.1628], ["O", 0.3733, 0.2665, 0.6899], ["O", 0.9668, 0.9458, 0.9257], ["O", 0.7902, 0.4138, 0.2487], ["O", 0.3645, 0.2322, 0.2477], ["O", 0.2687, 0.3911, 0.062], ["Ge", 0.6524, 0.6364, 0.4586], ["Ge", 0.3988, 0.9282, 0.2839], ["O", 0.9375, 0.4014, 0.0671], ["O", 0.6056, 0.5197, 0.3903], ["Ge", 0.3425, 0.7292, 0.702], ["Ge", 0.9423, 0.0813, 0.8881], ["O", 0.5096, 0.147, 0.536], ["Ga", 0.8452, 0.548, 0.2922], ["Ge", 0.0583, 0.6372, 0.3884], ["O", 0.5216, 0.379, 0.5443], ["O", 0.8051, 0.3612, 0.8769], ["O", 0.2044, 0.3291, 0.8388], ["O", 0.9811, 0.1679, 0.9956], ["O", 0.7307, 0.7681, 0.0138], ["Ge", 0.0148, 0.138, 0.1344], ["O", 0.213, 0.6734, 0.6786], ["O", 0.8441, 0.6421, 0.1759], ["Ge", 0.0194, 0.1811, 0.6543], ["Ge", 0.174, 0.561, 0.6005], ["O", 0.0188, 0.7781, 0.0696], ["O", 0.6152, 0.168, 0.9118], ["O", 0.9445, 0.6893, 0.7415], ["O", 0.7473, 0.3533, 0.4753], ["Ge", 0.6202, 0.8753, 0.393], ["Ge", 0.7314, 0.4148, 0.7663], ["O", 0.7953, 0.7944, 0.5707], ["Ge", 0.7555, 0.6379, 0.068], ["Ge", 0.9507, 0.5484, 0.7297], ["O", 0.4799, 0.4206, 0.1651], ["O", 0.1453, 0.2533, 0.6269], ["O", 0.5675, 0.7444, 0.4231], ["O", 0.7452, 0.1271, 0.5452], ["O", 0.6323, 0.5769, 0.1071], ["O", 0.1184, 0.5558, 0.1251], ["O", 0.4608, 0.7562, 0.0614], ["O", 0.1033, 0.7243, 0.2831], ["Ge", 0.6138, 0.3854, 0.4332], ["Ge", 0.5379, 0.4856, 0.0501], ["O", 0.2763, 0.0597, 0.5934], ["O", 0.3719, 0.7891, 0.2736], ["O", 0.1597, 0.1944, 0.3738], ["O", 0.1546, 0.879, 0.5146], ["O", 0.6353, 0.9402, 0.916], ["Ge", 0.253, 0.0666, 0.0891], ["O", 0.8248, 0.4936, 0.6904], ["Ge", 0.6739, 0.0586, 0.8448], ["Ga", 0.256, 0.284, 0.9678], ["O", 0.768, 0.2399, 0.0847], ["Ge", 0.892, 0.4548, 0.9451], ["O", 0.1747, 0.595, 0.4625], ["Ge", 0.1133, 0.6984, 0.1434], ["O", 0.2621, 0.4528, 0.6347], ["O", 0.9747, 0.9048, 0.669], ["O", 0.8131, 0.0904, 0.8297], ["O", 0.9881, 0.9982, 0.1528], ["Ge", 0.2462, 0.3308, 0.7057], ["O", 0.3652, 0.838, 0.6101], ["O", 0.9467, 0.2302, 0.2182], ["Ge", 0.6897, 0.8119, 0.8865], ["O", 0.5684, 0.2901, 0.3386], ["O", 0.3417, 0.5809, 0.1869], ["O", 0.4519, 0.5475, 0.9557], ["O", 0.9961, 0.4904, 0.8535], ["Ge", 0.5773, 0.6142, 0.7171], ["O", 0.7837, 0.8435, 0.7867], ["O", 0.5416, 0.9435, 0.2946], ["Ga", 0.2034, 0.1572, 0.5106], ["O", 0.6583, 0.6205, 0.6015], ["O", 0.6084, 0.0455, 0.7201], ["Ge", 0.3574, 0.7192, 0.1508], ["O", 0.5484, 0.1987, 0.1252], ["O", 0.9165, 0.2688, 0.6144], ["O", 0.3553, 0.7623, 0.8381], ["Ge", 0.4921, 0.2892, 0.2178], ["O", 0.2217, 0.4126, 0.2886], ["O", 0.8099, 0.5717, 0.9522], ["Ge", 0.4376, 0.2658, 0.5621], ["O", 0.6072, 0.9422, 0.5188]]}, "structure_after_r2scan": {"lattice_angstrom": [[12.368, -0.022, -0.314], [-0.022, 12.159, 0.241], [-0.314, 0.241, 12.163]], "sites_fractional": [["O", 0.9214, 0.9333, 0.4389], ["Ga", 0.4584, 0.6985, 0.9294], ["O", 0.2315, 0.758, 0.0859], ["O", 0.7037, 0.2996, 0.6991], ["Ge", 0.8819, 0.7983, 0.6889], ["O", 0.9762, 0.7281, 0.4529], ["Ge", 0.8565, 0.319, 0.1743], ["O", 0.9834, 0.5225, 0.3519], ["Ge", 0.7758, 0.2671, 0.585], ["O", 0.0523, 0.5077, 0.6468], ["O", 0.4462, 0.6267, 0.6796], ["Ge", 0.6395, 0.2434, 0.0348], ["O", 0.1644, 0.9713, 0.014], ["Ge", 0.8528, 0.8007, 0.4346], ["O", 0.7455, 0.8566, 0.3472], ["O", 0.028, 0.135, 0.7866], ["Ge", 0.6144, 0.07, 0.5778], ["Ge", 0.2597, 0.2765, 0.3231], ["O", 0.3149, 0.2716, 0.4674], ["Ge", 0.2802, 0.9305, 0.5276], ["O", 0.3226, 0.9662, 0.3963], ["O", 0.3064, 0.1539, 0.9854], ["O", 0.6242, 0.4951, 0.7916], ["O", 0.0475, 0.0885, 0.5505], ["O", 0.3443, 0.0022, 0.168], ["Ge", 0.0231, 0.9419, 0.5395], ["O", 0.612, 0.3776, 0.9871], ["O", 0.5963, 0.7175, 0.8309], ["Ge", 0.0358, 0.9193, 0.0432], ["O", 0.1561, 0.1636, 0.1386], ["O", 0.7802, 0.6389, 0.405], ["Ge", 0.236, 0.4841, 0.1549], ["O", 0.3732, 0.2574, 0.6857], ["O", 0.9522, 0.9527, 0.9258], ["O", 0.7933, 0.4055, 0.2596], ["O", 0.3631, 0.2318, 0.2439], ["O", 0.2679, 0.3988, 0.0521], ["Ge", 0.6509, 0.6329, 0.4597], ["Ge", 0.3922, 0.9261, 0.2845], ["O", 0.9378, 0.3981, 0.0848], ["O", 0.5904, 0.5225, 0.3909], ["Ge", 0.3485, 0.7295, 0.7003], ["Ge", 0.9355, 0.0909, 0.8852], ["O", 0.4974, 0.1372, 0.5244], ["Ga", 0.8434, 0.5416, 0.3035], ["Ge", 0.057, 0.6381, 0.384], ["O", 0.5196, 0.3682, 0.5445], ["O", 0.8098, 0.3602, 0.8887], ["O", 0.2095, 0.3338, 0.829], ["O", 0.9698, 0.1743, 0.9958], ["O", 0.7412, 0.7694, 0.0137], ["Ge", 0.0145, 0.1386, 0.1347], ["O", 0.2205, 0.6687, 0.6879], ["O", 0.849, 0.6392, 0.1851], ["Ge", 0.0204, 0.184, 0.6527], ["Ge", 0.1761, 0.5614, 0.6065], ["O", 0.0155, 0.7787, 0.0637], ["O", 0.6193, 0.1661, 0.9198], ["O", 0.9553, 0.6879, 0.7478], ["O", 0.7412, 0.3663, 0.4818], ["Ge", 0.6179, 0.8775, 0.3985], ["Ge", 0.739, 0.4166, 0.7718], ["O", 0.8027, 0.783, 0.5683], ["Ge", 0.7636, 0.6367, 0.0706], ["Ge", 0.9602, 0.5456, 0.741], ["O", 0.4824, 0.4212, 0.1608], ["O", 0.1455, 0.2529, 0.6219], ["O", 0.5673, 0.7453, 0.4276], ["O", 0.7358, 0.1366, 0.5456], ["O", 0.6405, 0.5763, 0.1052], ["O", 0.116, 0.5565, 0.1136], ["O", 0.4602, 0.7536, 0.0647], ["O", 0.1103, 0.7181, 0.2766], ["Ge", 0.606, 0.3863, 0.4343], ["Ge", 0.5461, 0.4845, 0.0484], ["O", 0.2745, 0.0577, 0.5868], ["O", 0.3745, 0.7853, 0.2729], ["O", 0.1585, 0.186, 0.3624], ["O", 0.1461, 0.8816, 0.5144], ["O", 0.6469, 0.9408, 0.9087], ["Ge", 0.2465, 0.0676, 0.0825], ["O", 0.8339, 0.4935, 0.6973], ["Ge", 0.6738, 0.0669, 0.842], ["Ga", 0.2538, 0.2888, 0.9648], ["O", 0.7659, 0.232, 0.1031], ["Ge", 0.8965, 0.4535, 0.9576], ["O", 0.1713, 0.6039, 0.4693], ["Ge", 0.1143, 0.6979, 0.1364], ["O", 0.2671, 0.4516, 0.6259], ["O", 0.9769, 0.9045, 0.6702], ["O", 0.8088, 0.1022, 0.8172], ["O", 0.9939, 0.9961, 0.1543], ["Ge", 0.2518, 0.3279, 0.6985], ["O", 0.3635, 0.8346, 0.5992], ["O", 0.9519, 0.2199, 0.2267], ["Ge", 0.6998, 0.8131, 0.8821], ["O", 0.5686, 0.2884, 0.3398], ["O", 0.3386, 0.5787, 0.1866], ["O", 0.4605, 0.5499, 0.9496], ["O", 0.0014, 0.4871, 0.8708], ["Ge", 0.5819, 0.6155, 0.7199], ["O", 0.7881, 0.8403, 0.78], ["O", 0.5317, 0.9516, 0.3049], ["Ga", 0.194, 0.1577, 0.5068], ["O", 0.6578, 0.6137, 0.6041], ["O", 0.5989, 0.0616, 0.7184], ["Ge", 0.3565, 0.7185, 0.1494], ["O", 0.5433, 0.1969, 0.127], ["O", 0.9161, 0.2719, 0.6113], ["O", 0.3689, 0.7724, 0.8326], ["Ge", 0.4902, 0.2875, 0.2163], ["O", 0.2163, 0.4068, 0.2782], ["O", 0.8177, 0.5726, 0.9584], ["Ge", 0.4325, 0.2568, 0.5577], ["O", 0.6192, 0.9408, 0.5257]]}, "run_times": ["r²SCAN and HSE06 on the channel's crystal in our DFT code (8 atoms): 8 s on 16 vCPUs (Intel Xeon).", "melt, quench and vibrations of the glass with PET-MAD, 6 runs (115 atoms): 2,161 to 2,364 s each on 4 vCPUs (AMD EPYC).", "r²SCAN relaxation of the glass in our DFT code, 6 runs (115 atoms): 174 to 769 s each on 16 vCPUs (AMD EPYC, Intel Xeon).", "levels of the glass in our DFT code, once with HSE06 and twice with dielectric-dependent PBE0, 6 runs (115 atoms): 509 to 985 s each on 16 vCPUs (AMD EPYC, Intel Xeon).", "melt and quench of the insulator on the channel with PET-MAD, 10 runs (289 atoms): 1,034 to 2,108 s each on 16 vCPUs (AMD EPYC, Intel Xeon).", "r²SCAN relaxation of the stack in our DFT code, 10 runs (385 atoms): 196 to 466 s each on 16 vCPUs (AMD EPYC, Intel Xeon)."]}